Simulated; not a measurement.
{"material": "amorphous InGaZnO₄", "defect": "holes trapped by the film itself, singly and as a closed-shell pair", "method": "These results are calculated by density functional theory, in the hybrid HSE06 unless a key names another functional. The film is modelled by 6 periodic cells, with no surface, which were chosen from 8 for a low energy and a wide gap. First the learned potential PET-MAD-S 1.6 quenched them from the melt at about 60 K/ps, with springs to keep hot anions from pairing. r²SCAN then aged each by keeping whichever of over 100 local disturbances lowered it, and r²SCAN+rVV10 relaxed it to zero stress. Plain r²SCAN then relaxed its atoms once more. Each site is one cell, with the deepest trap that was found in it at each charge. A pair can lie elsewhere than a single carrier, or switch several bonds, so U needn't be one trap's. Our plane-wave PAW DFT code relaxed each charge at fixed volume and spin, first in r²SCAN (500 eV) from distorted starts and from the neighbouring charges' structures, and then in HSE06 (450 eV) from the best of those, at the k-point (¼, ¼, ¼), with Γ too for the band edges. Spin–orbit coupling and zero-point motion are left out. Charged cells have Kumagai and Oba's correction, and vertical levels that of Gake et al., both in our own code, with the film's dielectric constants from perturbation theory in r²SCAN, at Γ in one to three of its cells.", "known_error": "In our tests, mostly on vacancies, H and main-group guests in oxides and nitrides, a site's thermodynamic level in HSE06 moved by 0.05 eV in VASP at the same structures (root mean square), by 0.2 in a cell four times as large, and by 0.2 with 60% more starts, which moved a mean of six sites by 0.1. Most hardly moved, and a few by 1 eV or more. Those starts moved HSE06's vertical levels by 0.4 eV, and formation energies in both HSE06 and r²SCAN by 0.2, apart from two sites in Si₃N₄. Where we compared them, HSE06's gaps of such cells lay from about 1.5 eV under measured ones (SiO₂ and AlN) to about 1 over (Nb₂O₅), so whether a level near an edge is in a real film's gap isn't settled.", "check_against_measurements": "In HSE06, eleven vertical levels in amorphous oxides were 0.9 eV from measured absorption, photoemission and detrapping energies (root mean square), which misses our bar of 0.6, though an absorption also has the attraction that these leave out. The error in a change was 1.2 eV, against 2.1 for predicting none. HSE06's thermodynamic levels in two silicate glasses failed against redox potentials in melts: under 80% of pairs were in order, and changes were worse than predicting none. A melt compensates each charge and these cells don't, and the errors follow the defect's charge, by about 1 eV for each unit.", "definitions": "A level is the Fermi level at which two relaxed charges are equal in energy, whatever barrier lies between them. A vertical level keeps the atoms of its first charge, and has no attraction between electron and hole. Each method's edges are its own highest filled and lowest empty levels of the same cell with nothing added. They can be tail states, and they and the film's own traps can lie on the miscoordinated atoms that a fast quench leaves. U is the level at which a charge gains an electron less that at which it loses one. A carrier counts as spread if under about half of it lies in a sphere of 15 atoms' volume. So small a cell can't hold a shallow, hydrogen-like state. A state with no unpaired electron is spin-restricted. Each method has its own state of each charge, which is the lowest that it found, except that one with a spread carrier has to be 0.7 eV lower to count. Charges that weren't tried can be lower, as the film itself can trap further carriers. A bond is any contact within 0.45 Å of the covalent radii's sum that no third atom bridges at over 80°. An atom's spin or share is that in its Voronoi cell.", "charges_tried": ["+2", "+1", "0"], "site": "5 of 6", "the_host_cells_atoms_by_number_of_bonds_in_r2scan": {"Ga": {"4": 8, "5": 6, "6": 1}, "In": {"5": 9, "6": 6}, "O": {"3": 26, "4": 33, "5": 1}, "Zn": {"4": 9, "5": 6}}, "structure_before_relaxing_made_from_the_r2scan_host": {"lattice_angstrom": [[10.6, -0.059, 0.395], [-0.066, 11.175, 0.141], [0.393, 0.138, 10.858]], "positions_angstrom": {"Ga1": [1.38, 1.58, 4.5], "Ga2": [7.53, 7.0, 7.79], "Ga3": [9.62, 3.79, 11.62], "Ga4": [6.83, 8.03, 1.94], "Ga5": [9.24, 5.79, 5.77], "Ga6": [1.79, 3.6, 10.09], "Ga7": [7.7, 9.01, 9.91], "Ga8": [8.9, 9.95, 2.84], "Ga9": [10.63, 9.94, 10.48], "Ga10": [6.16, 10.02, 4.34], "Ga11": [10.18, 0.3, 7.82], "Ga12": [4.55, 5.73, 8.02], "Ga13": [0.6, 0.94, 1.08], "Ga14": [3.79, 7.86, 2.95], "Ga15": [2.96, 10.73, 3.1], "In16": [4.74, 8.88, 8.29], "In17": [4.04, 1.18, 6.01], "In18": [5.61, 6.95, 5.17], "In19": [6.97, 5.19, 2.85], "In20": [2.23, 6.42, 6.03], "In21": [8.05, 1.34, 9.71], "In22": [6.56, 4.03, 5.97], "In23": [4.73, 2.64, 8.94], "In24": [10.04, 5.07, 8.82], "In25": [2.7, 0.05, 8.93], "In26": [8.59, 1.82, 3.44], "In27": [10.65, 8.45, 7.77], "In28": [0.81, 7.82, 3.64], "In29": [9.82, 7.12, 0.9], "In30": [0.23, 4.5, 3.02], "O31": [0.6, 2.84, 11.37], "O32": [8.21, 6.08, 9.19], "O33": [2.21, 4.14, 2.46], "O34": [0.51, 6.43, 2.05], "O35": [2.48, 11.25, 4.87], "O36": [0.88, 3.6, 8.49], "O37": [1.32, 8.24, 10.39], "O38": [10.33, 5.34, 10.89], "O39": [8.12, 6.76, 2.06], "O40": [5.58, 7.15, 3.04], "O41": [2.74, 2.77, 5.14], "O42": [0.54, 1.57, 6.31], "O43": [2.83, 6.67, 3.99], "O44": [5.39, 4.55, 9.18], "O45": [3.86, 10.44, 7.25], "O46": [8.47, 1.33, 7.61], "O47": [1.84, 1.09, 2.49], "O48": [6.68, 8.7, 5.5], "O49": [3.15, 2.37, 10.46], "O50": [8.86, 3.96, 2.55], "O51": [7.97, 11.05, 4.67], "O52": [1.2, -0.35, -0.07], "O53": [6.78, 8.56, 8.34], "O54": [3.13, 1.77, 7.86], "O55": [9.65, 8.81, 4.06], "O56": [5.58, 0.54, 4.77], "O57": [8.51, 3.34, 10.25], "O58": [6.19, 5.92, 7.02], "O59": [2.16, 9.14, 2.52], "O60": [5.65, 2.38, 6.96], "O61": [4.06, 10.01, 10.06], "O62": [4.07, 7.58, 6.56], "O63": [4.29, 9.35, 4.07], "O64": [10.51, 2.56, 4.36], "O65": [3.48, 7.29, 1.2], "O66": [7.12, 10.67, 10.28], "O67": [7.86, 2.65, 5.19], "O68": [10.95, 5.73, 5.14], "O69": [5.98, 4.92, 0.96], "O70": [9.68, 0.44, 2.34], "O71": [9.35, 9.18, 1.2], "O72": [4.34, 11.2, 1.99], "O73": [1.4, 8.38, 5.66], "O74": [4.21, 7.08, 9.25], "O75": [0.95, 6.62, 7.83], "O76": [9.0, 7.33, 6.73], "O77": [7.11, 1.85, 1.99], "O78": [5.32, 4.84, 4.45], "O79": [6.61, 8.07, 11.09], "O80": [1.01, 10.21, 8.31], "O81": [9.51, 10.02, 7.08], "O82": [9.87, 11.61, 9.85], "O83": [7.02, 9.69, 2.68], "O84": [9.47, 8.56, 9.65], "O85": [2.6, 5.19, 10.42], "O86": [4.55, 2.83, 2.53], "O87": [6.02, 1.85, 10.33], "O88": [9.13, 4.42, 7.02], "O89": [7.72, 5.6, 4.8], "O90": [3.25, 4.88, 7.04], "Zn91": [2.38, 8.95, 0.52], "Zn92": [7.26, 0.97, 6.08], "Zn93": [7.14, 4.77, 10.0], "Zn94": [3.66, 4.05, 3.83], "Zn95": [3.07, 9.4, 5.75], "Zn96": [8.57, 9.28, 5.63], "Zn97": [1.99, 3.18, 6.99], "Zn98": [5.28, 6.62, 10.97], "Zn99": [5.12, -0.26, 0.12], "Zn100": [5.55, 1.21, 2.92], "Zn101": [2.28, 5.76, 1.36], "Zn102": [5.82, 2.95, 1.01], "Zn103": [2.97, 2.49, 1.53], "Zn104": [9.54, 2.65, 6.36], "Zn105": [2.14, 6.77, 9.43]}}, "gap_in_hse06_ev": 2.5, "gap_in_r2scan_ev": 1.34, "levels": [{"charges": "+2/+1", "above_valence_edge_in_hse06_ev": 0.92, "below_conduction_edge_in_hse06_ev": 1.59, "above_valence_edge_in_r2scan_ev": -0.31}, {"charges": "+1/0", "above_valence_edge_in_hse06_ev": 0.75, "below_conduction_edge_in_hse06_ev": 1.75, "above_valence_edge_in_r2scan_ev": 0.07}, {"charges": "+2/0", "above_valence_edge_in_hse06_ev": 0.83, "below_conduction_edge_in_hse06_ev": 1.67, "above_valence_edge_in_r2scan_ev": -0.12}], "vertical_levels": [{"from_charge": "+1", "to_charge": "0", "above_valence_edge_in_hse06_ev": 2.23, "below_conduction_edge_in_hse06_ev": 0.28}], "u_by_charge_in_hse06_ev": {"+1": -0.17}, "states_in_hse06": [{"charge": "+2", "unpaired_electrons": 0, "carriers": "bound", "lowest_of_the_charges_tried_at_fermi_levels": "below 0.83 eV", "correction_included_in_hse06_ev": 0.47, "new_bonds_between_anions": ["O51–O56 at 1.45 Å"], "trapped_pairs": [{"what": "two holes, in a new bond", "mainly_on": [{"atom": "O51", "bonds": "O at 1.45, Ga at 1.89, Zn at 1.96 Å"}, {"atom": "O56", "bonds": "O at 1.45, Zn at 1.98, In at 2.13 Å"}]}], "other_minima": [{"uncorrected_energy_over_this_in_hse06_ev": 0.2, "unpaired_electrons": 0}], "unpaired_electrons_tried_in_either_method": [0], "starts": {"HSE06": 3, "r²SCAN": 10}, "largest_force_ev_per_angstrom": 0.032, "relaxed_positions_of_atoms_that_moved_over_0.15_angstrom": {"Ga2": [7.41, 6.92, 7.69], "Ga10": [5.98, 9.51, 4.36], "In18": [5.22, 6.73, 5.17], "In19": [7.04, 5.33, 2.86], "In21": [8.11, 1.33, 9.92], "In22": [6.65, 3.92, 5.87], "In26": [8.67, 2.11, 3.38], "In28": [0.68, 7.92, 3.66], "O39": [8.18, 6.9, 2.16], "O40": [5.61, 7.32, 3.06], "O43": [3.21, 6.56, 4.2], "O46": [8.56, 1.4, 7.82], "O48": [6.67, 8.28, 5.48], "O51": [6.33, 11.07, 5.38], "O55": [9.58, 8.99, 4.16], "O56": [5.52, 0.83, 4.57], "O58": [6.09, 5.79, 6.95], "O62": [3.94, 7.68, 6.64], "O67": [7.92, 2.36, 5.26], "O70": [9.69, 0.47, 2.56], "O72": [4.35, 10.92, 1.94], "O77": [7.24, 1.82, 1.92], "O78": [5.44, 4.73, 4.34], "O81": [9.35, 10.02, 7.06], "O83": [7.07, 9.77, 2.85], "O86": [4.57, 2.64, 2.48], "O89": [7.9, 5.29, 4.77], "Zn92": [7.2, 1.04, 6.6], "Zn94": [3.75, 3.92, 3.78], "Zn96": [8.47, 8.97, 5.75], "Zn100": [5.66, 0.97, 2.6]}}, {"charge": "+1", "unpaired_electrons": 1, "carriers": "bound", "correction_included_in_hse06_ev": 0.13, "atoms_with_most_spin": [{"atom": "O51", "spin": 0.86, "bonds": "Zn at 2.06, Zn at 2.19, In at 2.45 Å"}], "other_minima": [{"uncorrected_energy_over_this_in_hse06_ev": 0.33, "unpaired_electrons": 1}, {"uncorrected_energy_over_this_in_hse06_ev": 0.44, "unpaired_electrons": 1}], "unpaired_electrons_tried_in_either_method": [1], "starts": {"HSE06": 6, "r²SCAN": 8}, "largest_force_ev_per_angstrom": 0.039, "relaxed_positions_of_atoms_that_moved_over_0.15_angstrom": {"Ga10": [5.92, 9.83, 4.35], "In18": [5.3, 6.88, 5.16], "In26": [8.66, 1.98, 3.45], "In28": [0.67, 7.91, 3.64], "O43": [3.19, 6.52, 4.19], "O48": [6.56, 8.58, 5.49], "O51": [8.07, 11.15, 4.89], "O55": [9.56, 8.92, 4.1], "O56": [5.71, 0.42, 4.77], "O62": [3.95, 7.66, 6.66], "O63": [4.15, 9.28, 4.1], "O72": [4.37, 11.05, 2.03], "O89": [7.82, 5.49, 4.79], "Zn92": [7.22, 1.06, 6.24], "Zn96": [8.43, 9.15, 5.69]}}, {"charge": "0", "unpaired_electrons": 0, "lowest_of_the_charges_tried_at_fermi_levels": "above 0.83 eV", "unpaired_electrons_tried_in_either_method": [0], "starts": {"HSE06": 2, "r²SCAN": 3}, "largest_force_ev_per_angstrom": 0.032}]}